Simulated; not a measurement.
{"formula": "Y4O4Se3", "space_group": "Amm2", "property": "band gap", "method": {"name": "HSE06, without phonons or spin–orbit coupling, but for the values that name the coupling", "program": "dft", "known_error": "In our tests on 150 semiconductors to which it gave 1 to 4 eV, HSE06 missed the measured gap by 0.3 eV on average, and was up to about 1 eV too narrow in ionic ones."}, "notes": ["Coordinates of k are in the reciprocal axes of the conventional cell."], "structure": {"cell": {"a": 8.306, "b": 3.843, "c": 12.414}, "sites": [["Y", "2a", 0, 0, 0], ["Y", "2b", 0.5, 0, 0.016], ["Y", "4c", 0.2378, 0, 0.676], ["O", "2a", 0, 0, 0.5861], ["O", "2b", 0.5, 0, 0.6126], ["O", "4c", 0.2451, 0, 0.0816], ["Se", "2a", 0, 0, 0.3105], ["Se", "4c", 0.3521, 0, 0.3504]], "relaxed_in": "r²SCAN", "starting_structure": "a calculated one from the Alexandria database"}, "values": {"band_gap_eV": 2.01, "gap_type": "direct", "valence_top_at": "zone-boundary point k = (0.5, 0, 0)", "conduction_bottom_at": "zone-boundary point k = (0.5, 0, 0)", "least_direct_gap_eV": 2.01, "band_gap_with_spin_orbit_eV": 2.01}, "ground_state": {"method": "r²SCAN", "program": "dft", "energy_above_hull_meV_per_atom": 1, "band_gap_eV": 1.52, "magnetic_order": "none"}, "notes_on_the_results": {"notes": ["Spin–orbit coupling doesn't change the gap in r²SCAN on this structure, and so is taken not to change HSE06's."]}, "run_times": {"this_property": ["HSE06 single point with band energies (11 atoms, 48 k-points, bands at 4 k-points): 26 s on 16 vCPUs (AMD EPYC).", "r²SCAN+SOC single point with band energies (11 atoms, 48 k-points, with a search for the band edges over many further k-points): 38 s on 16 vCPUs (AMD EPYC).", "Together these used 17 vCPU-minutes.", "Of these, the runs added for a study of the band edges with spin–orbit coupling (methods run: r²SCAN+SOC) used 10 vCPU-minutes.", "A calculation may also rest on runs that weren't added for it."]}}